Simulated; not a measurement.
{"formula": "Fr2NiF5", "space_group": "P4/mmm", "property": "electric field gradients and quadrupole couplings", "method": {"name": "r²SCAN+U (U = 2.4 eV on Ni)", "program": "our DFT code", "known_error": "In our tests on 74 crystals, none a known magnet or with a U, 83 quadrupole couplings lay typically 10% from the measured ones, but small ones can be far off, and in four salts with nearly degenerate d orbitals Fe's Mössbauer splittings were mostly 1.6 to 3 times too large."}, "notes": ["The gradients are for atoms at rest. Vzz is the tensor's principal value of largest size. A coupling is the size of eQVzz/h, for the isotope's tabulated quadrupole moment Q (Stone, IAEA, INDC(NDS)-0833, 2021). A site's number counts its element's sites in the structure's order.", "The gradient at Ni is less sure than the known error says. In our repeats of gradients over 0.3 × 10²¹ V/m² that passed our other checks, our DFT code's and VASP's sizes differed by over a quarter at 17 of 48 sites of Ni and 12 of 44 of Ir, against 4% of all others.", "We haven't compared a gradient at Fr with measurement, so the known error doesn't cover it.", "The gradients are those of the magnetic state, whose order, uneven filling of the orbitals or slight distortion can give a site a gradient or an asymmetry that the structure's symmetry forbids. Where it makes a site's atoms differ, the largest is given. An NQR line leaves out the hyperfine field of that order, which would split it.", "The values leave out spin–orbit coupling.", "The remaining notes are on the crystal's structure and ground state.", "Nearly all the compounds of Fr from which the hull is built are copies of like elements' compounds, so a missing competing phase is likelier than usual.", "In our tests on five chlorides and bromides, the gap in r²SCAN with a U was up to 1.5 eV too narrow. We have tested no fluoride, whose gap may be several eV too narrow.", "r²SCAN+U can choose the wrong magnetic order, or give one to a crystal that really has none."], "caution": "The crystal's structure or ground state is in some doubt; see the notes after the results.", "structure": {"cell": {"a": 6.543, "c": 4.151}, "sites": [["Fr", "2e", 0, 0.5, 0.5], ["Ni", "1a", 0, 0, 0], ["F", "1b", 0, 0, 0.5], ["F", "4j", 0.1962, 0.1962, 0]], "relaxed_in": "r²SCAN+U (U = 2.4 eV on Ni)", "starting_structure": "a guess, made by putting other elements into another crystal's structure, with its cell estimated from like compounds, by learned potentials and a fit to DFT's volumes"}, "values": {"sites": {"Fr": {"Vzz_1e21_V_per_m2": 32.4, "asymmetry": 0.68}, "Ni": {"Vzz_1e21_V_per_m2": -8.35, "asymmetry": 0.0, "Vzz_axis": "along c", "isotope": "61Ni", "quadrupole_coupling_size_MHz": 32.7, "highest_NQR_line_MHz": 16.4}, "F1": {"Vzz_1e21_V_per_m2": 12.9, "asymmetry": 0.0}, "F2": {"Vzz_1e21_V_per_m2": 16.5, "asymmetry": 0.02}}}, "ground_state": {"method": "r²SCAN+U", "program": "our DFT code", "energy_above_hull_meV_per_atom": 0, "magnetic_order": "antiferromagnetic"}, "notes_on_the_results": {"notes": ["By Löwdin's projections, Ni's d orbitals hold 7.96 electrons, and dxy + dx²−y² − (dxz + dyz)/2 − dz² is −0.39, with z along the axis of Vzz. These counts move charge from anions to cations, so they compare only between sites with like neighbours, and to about 0.03 electron. A positive imbalance makes Vzz more positive, but uneven p orbitals, which aren't counted, often outweigh it.", "The remaining notes are on the crystal's structure and ground state.", "The electrons with a U may settle in several states, and this is the lowest that a search found in this cell."]}, "run_times": {"this_property": ["Our DFT code, r²SCAN+U single point with electric field gradients (16 atoms, 96 k-points, spin-polarised): 48 s on 4 vCPUs (Intel Xeon).", "Our DFT code, r²SCAN+U single point (16 atoms, 96 k-points, spin-polarised): 39 s on 4 vCPUs (Intel Xeon).", "Together these used 5.8 vCPU-minutes."]}}